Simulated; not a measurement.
{"formula": "Zn2TiO4", "space_group": "P4_322", "property": "refractive index and optical absorption", "method": {"name": "r²SCAN by independent particles, moved to HSE06's gap, without excitons, local fields, phonons or spin–orbit coupling", "program": "dft", "known_error": "In our tests on 54 crystals with direct gaps over 1.2 eV, it missed the refractive index measured below the gap by 3% on average, while Abbe numbers were about a quarter too high, and absorption near the edge was often only half the measured."}, "notes": ["The onsets share the error of HSE06's gap. In our tests on 35 oxides of early transition metals to which it gave over 4 eV, HSE06's gap was always wider than the measured one, mostly an edge of absorption, by 1.0 eV on average.", "The remaining notes are on the crystal's structure and ground state.", "The gap in r²SCAN is typically 20 to 30% too narrow, by our tests."], "values": {"refractive_index_at_long_wavelengths": 2.1, "electronic_permittivity": 4.42, "refractive_index_at_589_nm": 2.16, "birefringence_at_long_wavelengths": 0.004, "birefringence_at_589_nm": 0.005, "abbe_number": 25, "onset_of_direct_absorption_at_1_per_μm_eV": 4.35, "onset_above_band_gap_eV": 0.19, "onset_of_direct_absorption_at_10_per_μm_eV": 4.79, "direct_absorption_at_589_nm_per_μm": 0, "efficiency_of_an_ideal_solar_cell_0.5_μm_thick_by_direct_absorption_percent": 0.0}, "measured": ["Measured on Zn2TiO4 (Fd-3m): refractive index 2.17 (at 589 nm)."], "structure": {"cell": {"a": 6, "c": 8.38}, "sites": [["Zn", "4a", 0, 0.2432, 0], ["Zn", "4c", 0.2533, 0.2533, 0.625], ["Ti", "4b", 0.5, 0.2377, 0], ["O", "8d", 0.0244, 0.2647, 0.2502], ["O", "8d", 0.2651, 0.4845, 0.0168]], "relaxed_in": "r²SCAN", "starting_structure": "a measured one from the Crystallography Open Database"}, "ground_state": {"method": "r²SCAN", "program": "dft", "energy_above_hull_meV_per_atom": 12, "magnetic_order": "none"}, "notes_on_the_results": {"notes": ["Every transition is moved up by 1.38 eV, which makes the least direct gap 4.17 eV, as in HSE06. That is also its band gap.", "The transition across r²SCAN's least direct gap, at Γ, is weak: its Kane energy 2|p|²/m is 0.09 eV, as a mean over polarisations (0.02 across c and 0.21 along c). That is summed over the 4 transitions within about 0.03 eV of the lowest. The first transition at that point whose mean Kane energy is 1 eV or more lies 1.32 eV higher.", "Some polarisation reaches 1 per μm at 4.25 eV, and at 4.40 eV all of them do, a spread of 0.15 eV. By axis, it is first reached at 4.40 eV across c and 4.25 eV along c.", "Up to 11 eV, the mean ε₂, smoothed, has peaks of 5.7 at 5.3 eV and 5.3 at 8.5 eV."]}, "run_times": {"this_property": ["HSE06 single point with band energies (28 atoms, 32 k-points, bands at 3 k-points): 98 s on 16 vCPUs (AMD EPYC).", "r²SCAN single point with independent-particle optics, 2 runs (28 atoms, 64 k-points): 25 s (1 k-point for the optics, 61 empty bands) and 6.8 min (92 empty bands) on 4 vCPUs (AMD EPYC).", "Together these used 55 vCPU-minutes."]}}